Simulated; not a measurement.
{"formula": "Pb2O3", "space_group": "R-3", "property": "Seebeck coefficient against doping and temperature", "of": {"carriers": "holes"}, "method": {"name": "Boltzmann equation at a constant relaxation time, on HSE06's bands with spin–orbit coupling, as our own script fitted them to its levels and r²SCAN's", "program": "The DFT code and BoltzTraP2 26.3.1", "known_error": "In our only tests with gaps over 1 eV in r²SCAN, on three oxides and TiCoSb, whose gaps reach 2.2 eV, it fell short of all 14 measured coefficients, typically by a third."}, "notes": ["BoltzTraP2 interpolated the bands from 352 k-points that symmetry leaves distinct, and misses further points near the edges by about 1 meV.", "Each mass is that of one parabolic band with as many holes and the same conductivity or Seebeck coefficient.", "The values without an axis are for grains of all orientations side by side.", "While one sign of carrier conducts, the coefficient depends on how the relaxation time changes with energy, and not on its length. The second set of values has scattering in proportion to the density of states, which in doped crystals missed measurements by more, nearly always falling short, and sometimes had the wrong sign.", "The highest power factor is sought among the dopings of 10¹⁷ to 10²¹ per cm³ that give the coefficient the carriers' own sign, and leave the Fermi level within 0.5 eV of the gap.", "Doping only moves the Fermi level in the static crystal's bands, which is crude at 10²¹ per cm³. Phonon drag and polarons are left out, and whether the crystal can be so doped or so heated isn't calculated.", "The remaining notes are on the crystal's structure and ground state.", "The gap in r²SCAN is typically 20 to 30% too narrow, by our tests."], "caution": "The crystal's structure or ground state is in some doubt; see the notes after the results.", "structure": {"cell": {"a": 5.693, "c": 19.052}, "sites": [["Pb", "6c", 0, 0, 0.1173], ["Pb", "6c", 0, 0, 0.3356], ["O", "18f", 0.0042, 0.3578, 0.938]], "relaxed_in": "r²SCAN", "starting_structure": "a calculated one from the Open Quantum Materials Database"}, "values": {"net_doping_per_cm3": [1e+18, 1e+19, 1e+20, 1e+21], "seebeck_coefficient_microvolt_per_K": {"300 K": [669, 471, 273, 88], "600 K": [730, 531, 333, 138], "900 K": [761, 563, 364, 166]}, "seebeck_coefficient_with_scattering_by_density_of_states_microvolt_per_K": {"300 K": [656, 457, 261, 77], "600 K": [712, 514, 316, 117], "900 K": [742, 543, 345, 145]}, "seebeck_coefficient_by_axis_microvolt_per_K": {"a": {"300 K": [669, 471, 273, 87], "600 K": [729, 531, 333, 137], "900 K": [760, 562, 364, 165]}, "c": {"300 K": [671, 473, 275, 89], "600 K": [732, 534, 336, 140], "900 K": [765, 566, 368, 170]}}, "conductivity_over_relaxation_time_1e18_per_ohm_m_s": {"300 K": [0.023, 0.23, 2.3, 21], "600 K": [0.021, 0.21, 2.1, 20], "900 K": [0.018, 0.18, 1.8, 17]}, "conductivity_over_relaxation_time_by_axis_1e18_per_ohm_m_s": {"a": {"300 K": [0.029, 0.29, 2.9, 27], "600 K": [0.026, 0.26, 2.6, 24], "900 K": [0.023, 0.23, 2.3, 21]}, "c": {"300 K": [0.011, 0.11, 1.1, 11], "600 K": [0.011, 0.11, 1.1, 10], "900 K": [0.0094, 0.094, 0.93, 8.7]}}, "fermi_level_below_the_valence_band_top_eV": {"300 K": [-0.15, -0.09, -0.02, 0.08], "600 K": [-0.33, -0.21, -0.09, 0.06], "900 K": [-0.54, -0.36, -0.18, 0.03]}, "conductivity_mass_in_electron_masses": {"300 K": [1.2, 1.2, 1.2, 1.3], "600 K": [1.3, 1.3, 1.3, 1.4], "900 K": [1.5, 1.5, 1.5, 1.7]}, "seebeck_mass_in_electron_masses": {"300 K": [3.9, 3.9, 3.8, 3.1], "600 K": [3.1, 3.1, 3.1, 2.7], "900 K": [2.7, 2.6, 2.6, 2.4]}, "highest_power_factor_over_relaxation_time_1e10_W_per_m_K2_s": {"300 K": 22, "600 K": 39, "900 K": 47}, "doping_at_that_power_factor_per_cm3": {"300 K": 3e+20, "600 K": 6e+20, "900 K": 8e+20}, "seebeck_coefficient_at_that_power_factor_microvolt_per_K": {"300 K": 169, "600 K": 176, "900 K": 186}, "gap_of_these_bands_eV": 2.58}, "ground_state": {"method": "r²SCAN", "program": "dft", "energy_above_hull_meV_per_atom": 30, "magnetic_order": "none"}, "notes_on_the_results": {"notes": ["The bands are r²SCAN's, corrected by a fit to HSE06's own levels at 42 k-points. Near the edges the fit misses a point that is left out of it by about 3 meV, on average.", "The bands have a gap of 2.58 eV, against a gap of 1.99 eV in r²SCAN with spin–orbit coupling.", "Within 0.3 eV of their top, the valence bands have maxima at a point near k = (0.6, −0.35, 0.94) (2 valleys). Here k is in the reciprocal axes of the conventional cell. Valleys with a barrier of under 15 meV between them count as one.", "The remaining notes are on the crystal's structure and ground state.", "Another structure of this formula, one from the Materials Project in space group P2_1/c, lies 21 meV per atom below the crystal."]}, "run_times": {"this_property": ["r²SCAN+SOC single point with band energies, 7 runs (10 atoms, 4×4×4 k-mesh): from 5 s (bands at 5 k-points) to 19 s (bands at 113 k-points) on 16 vCPUs (AMD EPYC), summing to 92 s.", "Gaussian-process model of a hybrid's correction to the bands, 3 runs: 1 s each on 4 vCPUs (AMD EPYC), summing to 3 s.", "HSE06+SOC single point with band energies, 2 runs (10 atoms, 25 k-points, light settings): 55 s (bands at 21 k-points) and 80 s (bands at 16 k-points) on 16 vCPUs (AMD EPYC).", "BoltzTraP2, band interpolation and Boltzmann transport (10 atoms, 5 bands, 352 irreducible k-points): 4 s on 4 vCPUs (AMD EPYC).", "BoltzTraP2, band interpolation and search for valleys (10 atoms, 5 bands, 352 irreducible k-points): 2 s on 4 vCPUs (AMD EPYC).", "Together these used 61 vCPU-minutes."]}}